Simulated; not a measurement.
{"formula": "NaInTe2", "space_group": "I4/mcm", "property": "refractive index and optical absorption", "method": {"name": "r²SCAN+rVV10 by independent particles, moved to HSE06's gap, without excitons, local fields, phonons or spin–orbit coupling", "program": "dft", "known_error": "In our tests on 54 crystals with direct gaps over 1.2 eV, it missed the refractive index measured below the gap by 3% on average, while Abbe numbers were about a quarter too high, and absorption near the edge was often only half the measured."}, "notes": ["If p, d or f levels of Te form a band edge, spin–orbit coupling mixes them, which can brighten a weak or forbidden transition, though not one that parity forbids, and can shrink the spread between polarisations.", "The onsets share the error of HSE06's gap. In our tests on 150 semiconductors to which it gave 1 to 4 eV, HSE06 missed the measured gap by 0.3 eV on average, and was up to about 1 eV too narrow in ionic ones.", "Coordinates of k are in the reciprocal axes of the conventional cell.", "The remaining notes are on the crystal's structure and ground state.", "Without spin–orbit coupling, a narrow gap in r²SCAN+rVV10 of a compound of Sb, Te, Hg or Tl can be too wide as well as too narrow."], "caution": "Some of these results are doubtful; see the notes after them.", "structure": {"cell": {"a": 8.279, "c": 7.198}, "sites": [["Na", "4a", 0, 0, 0.25], ["In", "4b", 0, 0.5, 0.25], ["Te", "8h", 0.1855, 0.6855, 0]], "relaxed_in": "r²SCAN+rVV10", "starting_structure": "a measured one from the Crystallography Open Database"}, "values": {"refractive_index_at_long_wavelengths": 2.86, "electronic_permittivity": 8.2, "refractive_index_at_589_nm": 3.38, "refractive_index_at_589_nm_by_polarisation": {"across c": 3.24, "along c": 3.63}, "birefringence_at_long_wavelengths": 0.316, "birefringence_at_589_nm": 0.393, "abbe_number": null, "onset_of_direct_absorption_at_1_per_μm_eV": 2.35, "onset_above_band_gap_eV": 1.0, "onset_of_direct_absorption_at_10_per_μm_eV": 2.58, "direct_absorption_at_589_nm_per_μm": 0.12, "efficiency_of_an_ideal_solar_cell_0.5_μm_thick_by_direct_absorption_percent": 8.9}, "ground_state": {"method": "r²SCAN+rVV10", "program": "dft", "energy_above_hull_meV_per_atom": 0, "magnetic_order": "none"}, "notes_on_the_results": {"notes": ["Every transition is moved up by 0.42 eV, which makes the least direct gap 1.53 eV, as in HSE06. The band gap in HSE06 is 1.34 eV, and without phonons nothing is absorbed between the two.", "The transition across r²SCAN+rVV10's least direct gap, at the zone-boundary point k = (1, 0, 0), is forbidden or nearly so: its Kane energy 2|p|²/m is under 0.01 eV. The first transition at that point whose mean Kane energy is 1 eV or more lies 1.12 eV higher.", "Direct absorption that is under 1 per μm, but can still matter in a thick piece, begins at the least direct gap of 1.53 eV.", "Some polarisation reaches 1 per μm at 2.32 eV, and at 2.51 eV all of them do, a spread of 0.19 eV. By axis, it is first reached at 2.32 eV across c and 2.51 eV along c.", "Up to 9 eV, the mean ε₂, smoothed, has peaks of 12 at 3.4 eV and 11 at 4.7 eV.", "Light of 589 nm lies above the direct gap, so the index there is the real part of a complex one, which we haven't tested and which can change fast with the wavelength. The mean index rises by 0.8402 from 656 to 486 nm, for an Abbe number of 2.8, which doesn't count, since the crystal absorbs at or near those wavelengths.", "Sunlight (AM1.5G) offers 34.9 mA/cm² above the band gap of 1.34 eV, of which a film 500 nm thick on a mirror, with no reflection at its front, absorbs 9.6 by direct transitions. With only the radiative loss of a perfect absorber with that gap, a film's efficiency would be 8.9%.", "Spin–orbit coupling, which is left out, narrows the band gap by 0.11 eV, but hardly changes the least direct one.", "The remaining notes are on the crystal's structure and ground state.", "Only estimates put some other structures of this formula higher, so one may still be lower. They rest partly on a stored DFT result in the DFT code's r²SCAN, shifted by a fit to the scale of the DFT code's r²SCAN+rVV10, and partly on a structure that a learned potential relaxed, and DFT didn't."]}, "run_times": {"this_property": ["HSE06 single point with band energies (8 atoms, 4×4×4 k-mesh, bands at 4 k-points): 33 s on 16 vCPUs (Intel Xeon).", "r²SCAN+rVV10 single point with independent-particle optics, 2 runs (8 atoms, 5×5×5 k-mesh): 18 s (1 k-point for the optics, 14 empty bands) and 62 s (44 empty bands) on 4 vCPUs.", "Together these used 14 vCPU-minutes."]}}